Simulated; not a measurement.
{"formula": "Mg2NiGa", "space_group": "P6_3/mmc", "property": "relaxed structure and formation energy", "method": {"name": "r²SCAN", "program": "dft", "known_error": "On alloys and other crystals with few anions or none in our tests, it missed measured formation enthalpies by 0.05 eV per atom and volumes by 1.5% on average. Its competing phases and elements may have used one too. Put on one zero, their energies agreed within 0.13 meV per atom in nine of ten, but about one magnetic run in fifty ended in another state."}, "notes": ["A learned potential took the relaxation's first steps, and DFT finished it. No distortion of lower symmetry was looked for, except any that an order of spins or orbitals brings, so the crystal may be unstable against one.", "The hull is built from a list of measured and predicted phases of these elements, in the same method. Most of those were relaxed by a learned potential and then loosely by DFT, which in a few left the potential's cell as it was.", "In our tests the cohesive energies of 22 transition metals missed by 0.4 eV per atom on average, and a compound carries its elements' errors in proportion.", "The states at the Fermi level are averaged over about 0.1 eV.", "The formation energy is relative to hcp Mg, ferromagnetic fcc Ni and α-Ga.", "Our list of phases has no other structure of this formula, so none was compared."], "values": {"formation_energy_eV_per_atom": -0.258, "energy_above_hull_meV_per_atom": 30, "cohesive_energy_eV_per_atom": 2.99, "band_gap_eV": 0.0, "states_at_fermi_level_per_eV_per_atom": 0.3, "unenhanced_sommerfeld_coefficient_mJ_per_K2_per_mol_of_atoms": 0.7, "density_g_per_cm3": 4.45, "volume_Å3_per_atom": 16.5, "magnetic_order": "none", "dimensions_of_bonding": 3, "is_polar": false, "nearest_neighbours_Å": {"Ni–Ga": 2.43, "Mg–Ni": 2.81}, "neighbours": {"Mg": "4 Ni (3 at 2.81 and 1 at 2.90 Å), 3 Ga at 2.81 Å and 4 Mg (1 at 2.83 and 3 at 2.84 Å)", "Ni": "3 Ga at 2.43 Å and 8 Mg (6 at 2.81 and 2 at 2.90 Å)", "Ga": "3 Ni at 2.43 Å and 6 Mg at 2.81 Å"}, "lowest_mixture_of_other_formulas": [{"formula": "MgNiGa", "space_group": "Cmcm", "share_of_atoms": 0.75, "formation_energy_eV_per_atom": -0.383, "structure_is_from": "our own calculations"}, {"formula": "Mg", "share_of_atoms": 0.25}], "energy_above_that_mixture_meV_per_atom": 30}, "structure": {"cell": {"a": 4.203, "c": 8.63}, "sites": [["Mg", "4f", "1/3", "2/3", 0.5859], ["Ni", "2c", "1/3", "2/3", 0.25], ["Ga", "2b", 0, 0, 0.25]], "relaxed_in": "r²SCAN", "before_relaxation": {"source": "a calculated one from the Alexandria database", "space_group": "P6_3/mmc", "cell": {"a": 4.25, "c": 8.637}, "sites": [["Mg", "4f", "1/3", "2/3", 0.584], ["Ni", "2c", "1/3", "2/3", 0.25], ["Ga", "2b", 0, 0, 0.25]]}}, "notes_on_the_results": {"notes": ["The relaxed crystal is itself among the listed phases, one from Alexandria.", "No lower state came from starting with parallel spins."]}, "run_times": {"relaxation_and_ground_state": ["The learned potential PET-OMat, first guess at the structure, which DFT may not use (8 atoms): 15 s on 4 vCPUs (Intel Xeon).", "r²SCAN single point, 5 runs (8 atoms): from 7 s (81 k-points, spin-polarised) to 14 s (864 k-points) on 4 vCPUs (AMD EPYC), summing to 53 s.", "r²SCAN relaxation (8 atoms, 405 k-points, 6 steps): 15 s on 4 vCPUs (AMD EPYC).", "r²SCAN single point with band energies (8 atoms, 500 k-points, bands at 158 k-points): 18 s on 4 vCPUs (AMD EPYC).", "Together these used 6.7 vCPU-minutes."]}}